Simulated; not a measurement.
{"formula": "YbMgSn", "space_group": "P-62m", "property": "electron–phonon coupling and superconductivity", "method": {"name": "An attempt at harmonic phonons and their coupling to the electrons by linear response in r²SCAN, without spin–orbit coupling, and then at the isotropic Eliashberg equations, with an assumed μ* of 0.13, the conventional value (arXiv:cond-mat/9604124), which we take at the phonons' root mean square energy", "program": "dft", "known_error": "In our tests on 39 superconductors it gave 0.3 to 5.5 times the measured transition temperature, and typically 1.3 times, on 20 its λ was typically 1.5 times the value inferred from experiment, and a few metals that hardly superconduct, or don't, got transitions of up to 12 K, but no crystal in those tests has f electrons among its bands. Those runs had passed the checks that this one failed."}, "notes": ["The DFT code relaxed the crystal again in r²SCAN, where its volume is the same. Linear response gave its harmonic phonons and their coupling to the electrons, on a mesh that stands for a supercell 14 Å wide. The electrons' smearing of 0.4 eV, with which the phonons were calculated, can hide a weak charge-density wave. For the sums over the Fermi surface, the phonons and their coupling were interpolated onto a much denser mesh.", "r²SCAN treats the f electrons of Yb as ordinary band electrons, which is wrong where they are nearly localised. Their repulsion, which is left out, makes them heavier, and can break pairs or bind them without phonons, so the real heat capacity and transition may be quite different. Spin–orbit coupling is left out, which may matter with Yb.", "The remaining notes are on the crystal's structure and ground state.", "r²SCAN binds trivalent Yb too weakly, by about 0.6 eV for each Yb atom beyond its usual error, and divalent YbCl₂ by 0.4, in our tests against measurement. It also puts Yb's filled 4f levels too high, which narrows the gap of a compound of divalent Yb or closes it."], "caution": "Some of these results are doubtful; see the notes after them.", "structure": {"cell": {"a": 7.587, "c": 4.664}, "sites": [["Yb", "3f", 0.4259, 0, 0], ["Mg", "3g", 0.754, 0, 0.5], ["Sn", "1a", 0, 0, 0], ["Sn", "2d", "1/3", "2/3", 0.5]], "relaxed_in": "r²SCAN", "starting_structure": "a calculated one from the Materials Project"}, "values": {"electron_phonon_coupling_lambda": null, "superconducting_temperature_K": null}, "ground_state": {"method": "r²SCAN", "program": "dft", "energy_above_hull_meV_per_atom": 0, "magnetic_order": "none"}, "notes_on_the_results": {"notes": ["No value is given. It is a semimetal or a poor metal, with a plasma energy of 0.8 eV in r²SCAN, whose few carriers depend too much on the functional and the mesh.", "The run's numbers follow all the same. They may be far off.", "Coupling: λ = 0.02, with 0.09 states per eV per atom at r²SCAN's Fermi level. The density of states is averaged over much less than 0.1 eV, and a mean over that range differs from it. The phonons that couple have a logarithmic mean of 10.7 meV and a root mean square of 14.1 meV, so λ⟨ω²⟩ = 5 meV². That product goes inversely as the mass of the atoms that move, so it weighs light atoms most, and compares the strength of scattering only between crystals of like masses. The highest phonon is 32.9 meV.", "Phonons under 11.1 meV give half of λ. By wavevector, the 5% of the zone that couples most strongly gives half. The three lowest of the 27 branches give 16%. By the atoms that move, Yb gives 0.01, Mg gives 0.00 and Sn gives 0.01.", "Transition: the isotropic Eliashberg equations give none down to 0.1 K with an assumed repulsion of μ* = 0.13, or even 0.10.", "The coupling makes the electrons 1 + λ = 1.02 times as heavy, and with that their heat capacity over the temperature is γ = 0.62 mJ/(mol K²) per formula unit. The bands alone give a plasma energy of E = 0.8 eV and a Fermi speed of v = 0.27 × 10⁶ m/s, in the mean over directions. With no isotropic transition, no gap, penetration depth or coherence length is given.", "With an eighth of the points on the mesh for the Fermi surface, λ comes out 7% lower. That is usually mostly the coarser mesh's own error, and no error bar. The full mesh's density of states is within 3% of the converged one. The phonons' own mesh wasn't refined. At q = (0, 0, 0.5) and q = (0.5, 0, 0.5) in the reciprocal axes of the cell that is given, where a distortion would double the primitive cell, the phonons are merely interpolated, so an instability there could be missed. The usual correction of the interpolated phonons, from a finer mesh of k-points, couldn't be had, so they are interpolated plainly, which can put λ a fifth or more off.", "The remaining notes are on the crystal's structure and ground state.", "Learned potentials relaxed some other structures of this formula and put them higher, and DFT didn't calculate them, so one may still be lower.", "The ground state's bands, in r²SCAN, touch or overlap only slightly, and that functional can close a real gap.", "Spin–orbit coupling takes the ground state's density of states at the Fermi level from 0.16 to 2.01 per eV per atom. So large a change may come from a sharp peak, and is then unreliable."]}, "run_times": {"this_property": ["r²SCAN single point, 2 runs (9 atoms): 6 s (45 k-points) and 26 s (539 k-points) on 4 vCPUs (AMD EPYC).", "r²SCAN relaxation (9 atoms, 200 k-points, 2 steps): 14 s on 4 vCPUs (AMD EPYC).", "r²SCAN DFPT electron–phonon coupling with its ground state, Boltzmann resistivity and Eliashberg equations (9 atoms, 96 k-points, 12-point q-mesh, 2,592-point fine k- and q-mesh): 2.1 h on 60 vCPUs (Intel Xeon).", "Together these used 125 vCPU-hours."]}}